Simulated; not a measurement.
{"formula": "CuNiFeF6", "space_group": "P4_2nm", "property": "relaxed structure and formation energy", "method": {"name": "r²SCAN+U (U = 2.4 eV on Ni and 2.5 eV on Fe)", "program": "dft", "known_error": "On oxides and halides with a U in our tests, it missed measured formation enthalpies by 0.03 eV per atom and volumes by 1% on average. Its competing phases and elements may have used any of our builds. Put on one zero, their energies agreed within 0.13 meV per atom in nine of ten, but about one magnetic run in fifty ended in another state."}, "notes": ["A learned potential took the relaxation's first steps, and DFT finished it. No distortion of lower symmetry was looked for, except any that an order of spins or orbitals brings, so the crystal may be unstable against one.", "The hull is built from a list of measured and predicted phases of these elements, in the same method. Most of those were relaxed by a learned potential and then loosely by DFT, which in a few left the potential's cell as it was.", "The energies of the metals with a U, and of O₂, F₂ and Cl₂, each have a shift that is fitted to measured formation enthalpies.", "In our tests on fluorides of Cr and Co, the method favoured the metal's higher valence by about 0.2 eV per metal atom, which bears on the energy above the hull.", "A label such as F1 counts that element's sites, in the structure's order.", "The formation energy is relative to fcc Cu, Ni's fitted energy, Fe's fitted energy and F₂'s fitted energy.", "Our list of phases has no other structure of this formula, so none was compared.", "r²SCAN+U can choose the wrong magnetic order, or give one to a crystal that really has none."], "caution": "Some of these results are doubtful; see the notes after them.", "structure": {"cell": {"a": 4.628, "c": 9.636}, "sites": [["Cu", "2a", 0, 0, 0], ["Ni", "2a", 0, 0, 0.3343], ["Fe", "2a", 0, 0, 0.6677], ["F", "4c", 0.2028, 0.2028, 0.497], ["F", "4c", 0.1978, 0.1978, 0.1735], ["F", "4c", 0.2007, 0.2007, 0.8323]], "relaxed_in": "r²SCAN+U (U = 2.4 eV on Ni and 2.5 eV on Fe)", "before_relaxation": {"source": "a calculated one from the Alexandria database", "space_group": "P4_2nm", "cell": {"a": 4.714, "c": 9.68}, "sites": [["Cu", "2a", 0, 0, 0], ["Ni", "2a", 0, 0, 0.3341], ["Fe", "2a", 0, 0, 0.6677], ["F", "4c", 0.1969, 0.1969, 0.499], ["F", "4c", 0.1984, 0.1984, 0.1736], ["F", "4c", 0.2001, 0.2001, 0.8303]]}}, "values": {"formation_energy_eV_per_atom": -2.221, "energy_above_hull_meV_per_atom": 29, "band_gap_eV": 0.29, "gap_is_direct": false, "least_direct_gap_eV": 0.33, "density_g_per_cm3": 4.7, "volume_Å3_per_atom": 11.47, "magnetic_order": "ferrimagnetic", "kind_of_order_is_decided_in_this_method": true, "net_moment_μB_per_formula_unit": 3.0, "dimensions_of_bonding": 3, "is_polar": true, "nearest_neighbours_Å": {"Cu–F": 1.95, "Ni–F": 1.96, "Fe–F": 1.98}, "neighbours": {"Cu": "6 F (2 at 1.95, 2 at 2.08 and 2 at 2.11 Å) [CuF₆ octahedron, angles 76 to 103°]", "Ni": "6 F (2 at 1.96, 2 at 2.02 and 2 at 2.05 Å) [NiF₆ octahedron, angles 80 to 100°]", "Fe": "6 F (2 at 1.98, 2 at 2.06 and 2 at 2.11 Å) [FeF₆ octahedron, angles 78 to 101°]", "F1": "1 Cu at 1.95 Å, 1 Ni at 2.05 Å and 1 Fe at 2.11 Å", "F2": "1 Fe at 1.98 Å, 1 Ni at 2.02 Å and 1 Cu at 2.11 Å", "F3": "1 Ni at 1.96 Å, 1 Fe at 2.06 Å and 1 Cu at 2.08 Å"}, "shortest_distances_of_other_pairs_Å": {"Cu–Fe": 3.2, "Ni–Fe": 3.21, "Cu–Ni": 3.22}, "lowest_mixture_of_other_formulas": [{"formula": "FeF3", "space_group": "R-3c", "share_of_atoms": 0.444, "formation_energy_eV_per_atom": -2.638, "structure_is_from": "the Materials Project"}, {"formula": "NiF2", "space_group": "P4_2/mnm", "share_of_atoms": 0.333, "formation_energy_eV_per_atom": -2.309, "structure_is_from": "the Materials Project"}, {"formula": "CuF2", "space_group": "P2_1/c", "share_of_atoms": 0.167, "formation_energy_eV_per_atom": -1.847, "structure_is_from": "the Materials Project"}, {"formula": "Cu", "share_of_atoms": 0.056}], "energy_above_that_mixture_meV_per_atom": 29}, "notes_on_the_results": {"notes": ["Through its 6 F, Cu shares edges with 1 Ni and 1 Fe, and corners with 4 Ni and 4 Fe. Through its 6 F, Ni shares edges with 1 Cu and 1 Fe, and corners with 4 Cu and 4 Fe. Through its 6 F, Fe shares edges with 1 Cu and 1 Ni, and corners with 4 Cu and 4 Ni.", "Occupations of the d shells' natural orbitals, out of 1 for each spin, with U = 2.5 eV on Fe and 2.4 eV on Ni: Ni, majority 1.00 × 4, 0.99 and minority 1.00 × 3, 0.11, 0.09; Fe, majority 1.00 × 4, 0.99 and minority 0.86, 0.11, 0.07, 0.04, 0.03.", "The electrons with a U may settle in several states, and this is the lowest that a search found in this cell.", "The band gap is indirect, from a point near k = (0.48, 0.18, 0.5) to A. Both edges of the gap belong to the minority spin. The least direct gap within one spin lies at a point near k = (0.38, 0.38, 0.5). Here k is in the reciprocal axes of the conventional cell.", "The crystal has moments on Cu, which has no U, and in our tests on such compounds so narrow a gap in r²SCAN+U was typically a seventh of HSE06's."]}, "run_times": {"relaxation_and_ground_state": ["The learned potential PET-OMat, first guess at the structure, which DFT may not use (18 atoms): 8 s on 4 vCPUs (AMD EPYC).", "r²SCAN+U single point, 22 runs (18 atoms): from 13 s (32 k-points, spin-polarised, light settings) to 67 s (100 k-points, spin-polarised, light settings) on 4 vCPUs, summing to 13 min.", "r²SCAN+U single point, 20 runs (spin-polarised): from 16 s (36 atoms, 75 k-points, light settings) to 38 s (36 atoms, 64 k-points, light settings) on 16 vCPUs (AMD EPYC), summing to 9.2 min.", "r²SCAN+U search for the lowest filling of the orbitals, 2 runs (18 atoms, 16 k-points, spin-polarised, light settings): 20 s to 2.3 min each on 4 vCPUs (AMD EPYC).", "r²SCAN+U relaxation, 2 runs (18 atoms, 100 k-points, spin-polarised): 20 s (5 steps) and 24 s (6 steps) on 16 vCPUs (AMD EPYC).", "r²SCAN+U single point with band energies, 2 runs (18 atoms, 200 k-points, spin-polarised): 21 s (bands at 23 k-points) and 31 s (bands at 67 k-points) on 16 vCPUs (AMD EPYC).", "Together these used 3.9 vCPU-hours."]}}